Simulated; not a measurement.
{"title": "A matched pair for the selective deposition of Mo: MoCl₅, with AcOH as the inhibitor, on TaN(100) and on SiO₂", "precursor": "MoCl₅ [molybdenum pentachloride]", "inhibitor": "AcOH [acetic acid]", "co-reactant": "H₂ [hydrogen]", "series": ["Selective deposition: MoCl₅ [molybdenum pentachloride], after AcOH [acetic acid], on two surfaces. The first is each member in turn, and the second is amorphous SiO₂ with 4.1 OH per nm²", "Selective deposition: each precursor, after AcOH [acetic acid], on two surfaces. The first is bare cubic TaN(100), distorted, and the second is amorphous SiO₂ with 4.1 OH per nm²", "Selective deposition: MoCl₅ [molybdenum pentachloride], after each inhibitor, on two surfaces. The first is bare cubic TaN(100), distorted, and the second is amorphous SiO₂ with 4.1 OH per nm²"], "method": "Plane-wave PAW DFT, on periodic slabs. Learned potentials quenched any glass and proposed the poses and paths, and r²SCAN+rVV10 refined the lowest, so it gives the structures, bond lengths and charges. The other functionals' energies are single points on those structures, with hybrids only where the slab has a gap. A lower pose or path may exist, and only a few sorts of first reaction were searched. On a layer those were up to three sorts at what is left of the surface, and one attack on the inhibitor.", "known_errors": "Such calculations failed our test of whether they predict a measured selectivity. A kinetic rule, which we fixed beforehand, turned their energies into a call of growth on one surface, on the other, or with no selectivity. It was right for 22 of 50 published cases (44%), where always saying “no selectivity” is right for 25. Of the 25 selective cases it got 6 and had 3 backwards, and it called 9 of the other 25 selective. Where all the functionals agreed it was right for 19 of 38. On 24 further cases it got 11, as does that same guess. This tests the slabs, the energies and that rule together, and says nothing of any one energy's accuracy. The simpler comparisons of rates that are given here weren't tested themselves, and neither they nor the methods' agreement should be read as a forecast of whether or where a film grows. Each surface is one small, ideal patch, which is taken to stay as it is. A rate is that of the most reactive site that was found, however scarce, so a face with few such sites can seem as reactive as one with many. Steps, grain boundaries, dirt, later reactions, the precursor's decomposition in the gas and the growth of nuclei are left out, so a ratio of first steps' rates isn't a film's selectivity. This method's transition states missed our check against measurements: r²SCAN+rVV10 put 18 of 19, mostly of small molecules on silicon and metals, lower against the gas than experiments do, and was off by 0.38 eV on average (76% of their mean size, or 3.7 decades in a rate at 250 °C), and rev-vdW-DF2 by 0.30 eV (59%). A second check judged r²SCAN+rVV10's mean errors by pass marks that we fixed beforehand. Its measurements are mostly of small molecules, and its desorptions mostly of weakly bound ones, near 200 K. The 55 free-energy barriers to desorption from metals were 22% off, mostly too high, which passes, but is no better than guessing one value for all (rev-vdW-DF2 was 30% off, mostly too low, and misses). Without Au and Ag r²SCAN+rVV10's error is 32%, which would miss. The 31 on bare oxides and graphite were 18% off, which passes (rev-vdW-DF2 was 29% off, and misses). The 20 prefactors of desorption were 1.5 decades off, mostly too high, which only just passes, but is no better than guessing one value for all. The 16 free-energy barriers to a first reaction on metals were 26% off, mostly too low, which misses (rev-vdW-DF2 was 26% off, mostly too low, and misses). The 14 free-energy barriers to a layer's decomposition on metals were 51% off, mostly too high, which misses, and is no better than guessing one value for all (rev-vdW-DF2 was 50% off, and misses). The worst was four times too high, in a perfect layer that left its fragments no free site, and 3 more layers gave no value. The 10 chances that a precursor reacts at a collision were 4.2 decades off, too high in 8, which misses, and is no better than guessing one value for all (rev-vdW-DF2 was 4.0 decades off, too high in 8, and misses). About half of those references are our estimates from the dose that saturates a face, whereas the calculation is for its best site. The 12 chances that H₂ or CH₄ reacts at a collision with a metal were 1.6 decades off, too high in 12, which passes (rev-vdW-DF2 was 1.0 decades off, too high in 10, and passes). The 43 full layers' densities were 27% off, which misses. On metals the outcome was right for 42 of 43 molecules that react on heating, and 18 of 27 that leave whole, which misses. Another 5 of its slowest cases hadn't ended. No rate was checked for a precursor of Mo, Ru or Hf, on a native oxide, or for any precursor on a layer. The TaN(100) slab isn't in its lowest form. The values here count from the slab as it was prepared, unless they say otherwise. We didn't test whether a state has taken a lower form. Our TaN(100) has only three planes, which may be too few. The SiO₂ slab isn't in its lowest form. The values here count from the slab as it was prepared, unless they say otherwise.", "definitions": "Energies are electronic ones, in eV, with no zero-point term. A binding energy, a top and a reaction energy count from the surface and the molecule apart, and are negative where they lie lower. A reaction's top is its highest saddle, or what stands in for one, and its products may lie higher still. Its barrier is that top above the whole molecule's bound state, as it's given. No barrier was searched between that state and the gas or a path's start, so the desorption barrier is taken as the binding's size. A reaction's values are those of the site where its path was followed, and its product may lie lower at another. A table of the fastest reaction's rates takes each method's own fastest at each temperature. But on a layer each reaction's way in from the gas was followed too, and gives the top where it's the harder step. A layer's loss counts from the intact layer, with any co-reactant apart. It's that of one of the better-held molecules, so a weaker one may go sooner, and the last ones later. A method that has no value for it is given r²SCAN+rVV10's in the fates. Those and the uptakes are a freshly dosed layer's, before any co-reactant. A star marks what is bound to the surface, and ·H a molecule or ligand that has taken up a hydrogen.", "rates": {"about": "Rates are by transition-state theory, from each named method's energies on r²SCAN+rVV10's structures, with a value for each temperature. The spread is the range of the methods' logarithms. rev-vdW-DF2 and optB88-vdW are close kin, so their agreement shows little. Gases are ideal, with their translation, rigid rotation, symmetry number and spin. Calculated vibrations are r²SCAN+rVV10's harmonic ones, of the whole molecule and of the surface's light atoms that it engages. A small imaginary one counts as real, and any under 50 cm⁻¹ is raised to that. Vibrations from the clean face are r²SCAN+rVV10's harmonic ones for the same sort of state without the inhibitor, so they leave out any entropy that crowding takes. Estimated vibrations come from a rule of ours, which turns a gas's rigid motions into soft vibrations and is fitted to calculated ones, so their prefactors are only typical ones. On 919 calculated states, most of them outside that fit, it misses the free energy's thermal part by 12% on average (about 13-fold in a rate at 280 °C), and by far more with bulky ligands, so it's shifted to match a like calculated state where there is one. Every site is taken to cover 0.2 nm², to match the calculated one, to ignore its neighbours and to trap each molecule that strikes it while it's empty. Desorption follows from that by detailed balance. “At once” marks a constant over kT/h, about 10¹³ s⁻¹, where this theory fails and no spread is given. A reaction's rate is how fast an unreacted site is converted for good, if that were its only reaction. A product can fall back until its by-product leaves, or until a further step uses it up, which is assumed to take a second. Only the time that a site spends unreacted is counted, so a rate can exceed that step's. A layer's group that leaves as a molecule counts as lost only once it's in the gas. An H atom that splits off an arriving molecule on a metal is assumed not to return. The rate includes the wait for a molecule, so it can't exceed the collisions, and methods that all reach that limit may still differ on the barrier. Tunnelling, other conformers and a weakly bound molecule's free gliding are left out, so the spread isn't the whole error. These are single steps on an ideal face, and not rates of growth.", "celsius": [250, 400, 550], "pressures_Pa": {"precursor": 10, "inhibitor": 100, "co-reactant": 100}}, "surfaces": {"TaN(100)": {"is": "bare cubic TaN(100), distorted", "note": "Real cubic TaN has vacancies. This perfect, thin slab distorts, which lifts one top N in four and lowers the energy by about 0.17 eV for each top Ta. That pattern is this cell's, not a measured one, and an adsorbate can change it.", "work_function_eV": {"r²SCAN+rVV10": 3.34}}, "SiO₂": {"is": "amorphous SiO₂ with 4.1 OH per nm²", "note": "This is one patch of 1.5 nm² of one glass, whose sites differ from each other and from other patches'. It has strained small rings, and hollows about 5 Å deep.", "slab's_band_edges_from_the_vacuum_eV": {"r²SCAN+rVV10": {"highest_filled": -8.15, "lowest_empty": -1.93}, "HSE06-D3(BJ)": {"highest_filled": -9.09, "lowest_empty": -1.75}}}}, "precursor_on_the_clean_surfaces": {"TaN(100)": {"cell": "1.54 nm², 96 atoms before the gas, 3×3 k-points and 510 eV", "doubts": ["Some of these results are doubtful; see the notes after them."], "whole_molecule": {"held_by": "4 bonds between its Cl and the face's Ta and 1 bond between its Mo and the face's N", "shortest_distances_Å": {"its Cl to the face's Ta": 2.41, "its Mo to the face's N": 2.25}, "its_most_stretched_bond": "Mo–Cl, by 12%", "bader_charge_of_the_bound_molecule_e": -1.8, "binding_energy_eV": {"r²SCAN+rVV10": -8.25, "rev-vdW-DF2": -7.06, "optB88-vdW": -7.48, "spread": "1.19 eV (14%)"}, "vibrations": "calculated", "desorption": {"log10_prefactor_per_second_at_400_C": 19.1, "log10_rate_constant_per_second": {"r²SCAN+rVV10": [-59.0, -41.6, -30.5], "rev-vdW-DF2": [-47.5, -32.6, -23.2], "optB88-vdW": [-51.6, -35.8, -25.8], "spread": [11.5, 9.0, 7.3]}}}, "fastest_reaction_by_r²SCAN+rVV10_at_400_C": {"equation": "MoCl₅ → MoCl₄* + Cl*", "doubts": ["Some of these results are doubtful; see the notes after them."], "sort": "scission of its Mo–Cl bond", "lengths_at_its_top_Å": {"Mo–Cl, parting": 3.07}, "bader_charge_of_the_gas's_atoms_at_its_end_e": -2.02, "reaction_energy_eV": {"r²SCAN+rVV10": -8.53, "rev-vdW-DF2": -7.67, "optB88-vdW": -7.77, "spread": "0.86 eV (10%)"}, "vibrations": "calculated and estimated", "log10_prefactor_per_second_at_400_C": 12.7, "notes_on_the_results": {"doubts": ["A constrained structure stands in for its transition state, so its rate is rough. By r²SCAN+rVV10 at 400 °C its product mostly falls back, so its rate rests on the assumed further step, and would be higher if that is quicker."]}}, "notes_on_the_results": {"doubts": ["The face has rearranged under the bound molecule, in that 1 of its Ta–N bonds parted. The binding includes that, and no barrier to it was searched for."]}}, "SiO₂": {"cell": "1.45 nm², 101 atoms before the gas, 1×1 k-points and 540 eV", "whole_molecule": {"held_by": "1 bond between its Mo and the face's O and 1 hydrogen bond between its Cl and the face's H", "shortest_distances_Å": {"its Mo to the face's O": 2.28, "its Cl to the face's H": 2.11}, "bader_charge_of_the_bound_molecule_e": -0.04, "binding_energy_eV": {"r²SCAN+rVV10": -1.08, "rev-vdW-DF2": -0.9, "optB88-vdW": -1.18, "HSE06-D3(BJ)": -1.15, "spread": "0.28 eV (26%)"}, "vibrations": "calculated", "desorption": {"log10_prefactor_per_second_at_400_C": 17.6, "log10_rate_constant_per_second": {"r²SCAN+rVV10": [8.3, 10.4, 11.7], "rev-vdW-DF2": [10.0, 11.7, 12.8], "optB88-vdW": [7.4, 9.7, 11.1], "HSE06-D3(BJ)": [7.6, 9.9, 11.3], "spread": [2.6, 2.0, 1.7]}}}, "fastest_reaction_by_r²SCAN+rVV10_at_400_C": {"equation": "O–H* + MoCl₅ → O–MoCl₄* + HCl", "doubts": ["Some of these results are doubtful; see the notes after them."], "sort": "exchange of its Cl with the face's O–H", "lengths_at_its_top_Å": {"O–H, parting": 1.83, "H–Cl, forming": 1.31, "Mo–O, forming": 1.96}, "reaction_energy_with_the_by_product_in_the_gas_eV": {"r²SCAN+rVV10": -0.2, "rev-vdW-DF2": -0.15, "optB88-vdW": -0.4, "HSE06-D3(BJ)": -0.35, "spread": "0.25 eV (125%)"}, "the_same_with_the_product_settled_to_a_lower_form_which_the_rates_do_not_use_eV": {"r²SCAN+rVV10": -0.67, "rev-vdW-DF2": -0.5, "optB88-vdW": -0.65, "HSE06-D3(BJ)": -0.72, "spread": "0.22 eV (33%)"}, "desorption_barrier_of_the_by_product_eV": {"r²SCAN+rVV10": 0.34, "rev-vdW-DF2": 0.31, "optB88-vdW": 0.4, "HSE06-D3(BJ)": 0.37, "spread": "0.09 eV (26%)"}, "vibrations": "calculated", "log10_prefactor_per_second_at_400_C": 13.3, "notes_on_the_results": {"doubts": ["Another proposed path, which might be lower, came to nothing in DFT."]}}, "other_reactions": [{"equation": "MoCl₅ → MoCl₄* + Cl*", "no_result": "DFT followed it, but its top, its product or its rate was unsound, so its values are left out. As calculated it wasn't clearly faster than those that are given, though it might be."}]}}, "inhibitor_on_the_clean_surfaces": {"SiO₂": {"cell": "1.45 nm², 101 atoms before the gas, 1×1 k-points and 540 eV", "whole_molecule": {"held_by": "2 hydrogen bonds between its O and the face's H and 1 hydrogen bond between its H and the face's O", "shortest_distances_Å": {"its O to the face's H": 1.74, "its H to the face's O": 1.82}, "bader_charge_of_the_bound_molecule_e": 0.03, "binding_energy_eV": {"r²SCAN+rVV10": -1.1, "rev-vdW-DF2": -1.05, "optB88-vdW": -1.18, "HSE06-D3(BJ)": -1.12, "ωB97M-V": -1.06, "spread": "0.13 eV (12%)"}, "vibrations": "calculated", "desorption": {"log10_prefactor_per_second_at_400_C": 17.6, "log10_rate_constant_per_second": {"r²SCAN+rVV10": [8.2, 10.3, 11.6], "rev-vdW-DF2": [8.7, 10.7, 11.9], "optB88-vdW": [7.4, 9.7, 11.1], "HSE06-D3(BJ)": [8.0, 10.2, 11.5], "ωB97M-V": [8.6, 10.6, 11.8], "spread": [1.3, 1.0, 0.8]}}}, "fastest_reaction_by_r²SCAN+rVV10_at_400_C": {"equation": "OH* + AcOH → OAc* + H₂O", "sort": "condensation of its O–H with the face's O–H group", "lengths_at_its_top_Å": {"O–H, parting": 1.17, "Si–O, parting": 1.78, "H–O, forming": 1.22, "Si–O, forming": 1.84}, "reaction_energy_with_the_by_product_in_the_gas_eV": {"r²SCAN+rVV10": 0.02, "rev-vdW-DF2": 0.08, "optB88-vdW": -0.01, "HSE06-D3(BJ)": 0.03, "ωB97M-V": -0.02, "spread": "0.10 eV"}, "the_same_with_the_product_settled_to_a_lower_form_which_the_rates_do_not_use_eV": {"r²SCAN+rVV10": -0.14, "rev-vdW-DF2": -0.14, "optB88-vdW": -0.2, "HSE06-D3(BJ)": -0.17, "ωB97M-V": -0.16, "spread": "0.06 eV (43%)"}, "desorption_barrier_of_the_by_product_eV": {"r²SCAN+rVV10": 0.55, "rev-vdW-DF2": 0.53, "optB88-vdW": 0.59, "HSE06-D3(BJ)": 0.54, "ωB97M-V": 0.48, "spread": "0.11 eV (20%)"}, "vibrations": "calculated", "log10_prefactor_per_second_at_400_C": 12.3}, "other_reactions": [{"equation": "AcOH → OAc* + H*, by O–H scission, opening one of the face's Si–O bonds", "doubts": ["Its top is the highest structure on the lowest way through all that DFT's search calculated, and may be no true saddle.", "Some of these results are doubtful; see the notes after them."], "r²SCAN+rVV10": {"reaction_energy_eV": -0.92}, "notes_on_the_results": {"doubts": ["At 400 °C its product mostly falls back.", "Its top has no imaginary vibration among the atoms that were moved, so it's very flat, or needs more of the face to move."]}}]}}, "inhibitor_layers": {"TaN(100)": {"form": "a layer of C₂H₃O₂ from AcOH, held by O–Ta bonds (AcOH → C₂H₃O₂* + ½ H₂)", "doubts": ["Some of these results are doubtful; see the notes after them."], "molecules_in_the_cell": 8, "molecules_per_nm2": 5.2, "height_Å": 4.0, "bonds_to_the_face": {"O–Ta": {"for_each_molecule": 2.0, "mean_Å": 2.13}}, "share_of_the_face_hidden_from_above": 0.83, "widest_opening_from_above_Å": 1.3, "widest_opening_with_one_missing_Å": 4.2, "energy_of_adding_the_first_eV": {"r²SCAN+rVV10": -3.33, "rev-vdW-DF2": -3.0, "optB88-vdW": -3.13, "spread": "0.33 eV (10%)"}, "loss_by_heat": {"equation": "C₂H₃O₂* → C₂H₃O* + O*", "doubts": ["An acid's layer on a metal may also decompose by C–H scission, which wasn't searched, and so may go far sooner than this.", "Some of these results are doubtful; see the notes after them."], "reaction_energy_eV": {"r²SCAN+rVV10": 1.81, "rev-vdW-DF2": 1.76, "optB88-vdW": 1.58, "spread": "0.23 eV (13%)"}, "vibrations": "calculated and estimated", "log10_rate_of_crossing_its_top_per_molecule_per_second": {"r²SCAN+rVV10": [-7.4, -2.7, 0.2], "rev-vdW-DF2": [-6.5, -2.1, 0.8], "optB88-vdW": [-5.3, -1.1, 1.6], "spread": [2.1, 1.6, 1.4]}, "notes_on_the_results": {"doubts": ["By r²SCAN+rVV10 at 400 °C its product mostly falls back, so its rate of crossing is an upper limit on its decomposing by this path.", "In C₂H₃O₂* → C₂H₃O* + O* nothing was followed to the gas. Its products lie where the path ended, which may be far above their lowest places. So the molecule may decompose nearly as fast as it crosses that top."]}}, "loss_by_H₂": {"equation": "C₂H₃O₂* + H₂ → AcOH + H*", "note": "In r²SCAN+rVV10 its top is crossed far faster than this, and the rate is set by the escape of what leaves.", "reaction_energy_with_the_by_product_adsorbed_eV": {"r²SCAN+rVV10": 0.94, "rev-vdW-DF2": 0.93, "optB88-vdW": 0.96, "spread": "0.03 eV (3%)"}, "reaction_energy_with_the_by_product_in_the_gas_eV": {"r²SCAN+rVV10": 2.8, "rev-vdW-DF2": 2.64, "optB88-vdW": 2.81, "spread": "0.17 eV (6%)"}, "vibrations": "calculated", "log10_rate_per_molecule_per_second": {"r²SCAN+rVV10": [-18.5, -12.4, -8.6], "rev-vdW-DF2": [-16.9, -11.2, -7.6], "optB88-vdW": [-18.6, -12.5, -8.7], "spread": [1.7, 1.3, 1.1]}}, "notes_on_the_results": {"doubts": ["The program warned of the clean slab (uncompensated moments).", "The program warned of the cell with 2 molecules (changed order).", "The program warned of the cell with 8 molecules (density in vacuum).", "The program warned of the cell with 9 molecules (density in vacuum).", "The metal is weakly magnetic at some coverages and not at others, which may be the functional's or the k-mesh's doing."]}}, "SiO₂": {"form": "a layer of C₂H₃O₂ from AcOH, held by O–Si bonds, in place of some of the face's OH (AcOH + OH* → C₂H₃O₂* + H₂O)", "molecules_in_the_cell": 5, "molecules_per_nm2": 3.4, "height_Å": 2.2, "bonds_to_the_face": {"O–Si": {"for_each_molecule": 1.0, "mean_Å": 1.65}}, "hydrogen_bonds": {"the face's O–H to its O": {"for_each_molecule": 0.2, "mean_Å": 1.73}}, "share_of_the_face_hidden_from_above": 0.6, "widest_opening_from_above_Å": 4.5, "widest_opening_with_one_missing_Å": 7.0, "face's_protons_left_in_the_cell": {"O–H": 1}, "energy_of_adding_the_first_eV": {"r²SCAN+rVV10": -0.14, "rev-vdW-DF2": -0.14, "optB88-vdW": -0.2, "HSE06-D3(BJ)": -0.17, "ωB97M-V": -0.16, "spread": "0.06 eV (43%)"}, "loss_by_heat": {"equation": "C₂H₃O₂* + H* → AcOH", "doubts": ["Some of these results are doubtful; see the notes after them."], "reaction_energy_with_the_by_product_in_the_gas_eV": {"r²SCAN+rVV10": 1.58, "rev-vdW-DF2": 1.35, "optB88-vdW": 1.54, "HSE06-D3(BJ)": 1.57, "ωB97M-V": 1.6, "spread": "0.25 eV (16%)"}, "vibrations": "calculated", "log10_rate_per_molecule_per_second": {"r²SCAN+rVV10": [3.3, 5.9, 7.3], "rev-vdW-DF2": [4.8, 6.9, 8.1], "optB88-vdW": [3.9, 6.5, 7.9], "HSE06-D3(BJ)": [2.8, 5.3, 6.8], "ωB97M-V": [3.3, 5.8, 7.3], "spread": [2.0, 1.6, 1.3]}, "notes_on_the_results": {"doubts": ["The step C₂H₃O₂* + H* → AcOH uses up a cell's 1 remaining acidic H, so by itself it can take at most 1 of its 5 molecules, and only thins the layer.", "The layer is crowded, in that its weakest molecule gains 0.3 eV less than a lone one in r²SCAN+rVV10. Any one molecule's loss can relieve that, so a fast loss may only thin the layer."]}}, "loss_by_H₂": {"equation": "C₂H₃O₂* + H₂ → AcOH + H*", "doubts": ["Some of these results are doubtful; see the notes after them."], "reaction_energy_with_the_by_product_in_the_gas_eV": {"r²SCAN+rVV10": 1.15, "rev-vdW-DF2": 1.04, "optB88-vdW": 1.22, "HSE06-D3(BJ)": 1.04, "ωB97M-V": 1.14, "spread": "0.18 eV (16%)"}, "vibrations": "calculated", "log10_rate_per_molecule_per_second": {"r²SCAN+rVV10": [-12.8, -9.3, -7.0], "rev-vdW-DF2": [-12.8, -9.2, -7.0], "optB88-vdW": [-13.4, -9.7, -7.4], "HSE06-D3(BJ)": [-13.0, -9.4, -7.1], "ωB97M-V": [-14.5, -10.6, -8.1], "spread": [1.7, 1.4, 1.1]}, "notes_on_the_results": {"doubts": ["The layer is crowded, in that its weakest molecule gains 0.3 eV less than a lone one in r²SCAN+rVV10. Any one molecule's loss can relieve that, so a fast loss may only thin the layer."]}}}}, "precursor_on_a_full_layer": {"TaN(100)": {"note": "These take the layer as given, though r²SCAN+rVV10 doesn't show it to stay at 550 °C.", "cell": "1.54 nm², with 152 atoms in the slab and its layer, 3×3 k-points and a cutoff of 540 eV", "doubts": ["Some of these results are doubtful; see the notes after them."], "not_searched": ["The products of scission of its Mo–Cl bond didn't keep their bonds as DFT relaxed them."], "whole_molecule": {"held_by": "the charge that it has traded with the surface, with no bond or hydrogen bond, going by distances", "shortest_distances_Å": {"its Cl to an inhibitor's H": 2.52}, "height_of_its_Mo_above_the_undisturbed_layer's_highest_heavy_atom_Å": 2.4, "bader_charge_of_the_bound_molecule_e": -0.88, "binding_energy_eV": {"r²SCAN+rVV10": -2.45, "rev-vdW-DF2": -1.88, "optB88-vdW": -2.14, "spread": "0.57 eV (23%)"}, "vibrations": "estimated", "desorption": {"log10_prefactor_per_second_at_400_C": 16.8, "log10_rate_constant_per_second": {"r²SCAN+rVV10": [-5.4, -0.4, 2.7], "rev-vdW-DF2": [0.1, 3.9, 6.2], "optB88-vdW": [-2.4, 1.9, 4.6], "spread": [5.5, 4.3, 3.5]}}}, "note_on_the_rates": "They take the molecule to wait as the bound ion, whose coverage isn't known. An empty site's rate, which is an upper limit, has a log10 of 0.6 at 400 °C in r²SCAN+rVV10.", "notes_on_the_results": {"doubts": ["The bound precursor is partly or wholly an ion, with no bond to the face or the layer. Such ions repel, so this binding holds only for about one to a cell, and doesn't show that they would fill the sites. No hybrid checked that transfer of charge, which semilocal functionals tend to overstate."]}}, "SiO₂": {"note": "These take the layer as given, though r²SCAN+rVV10 doesn't show it to stay at 250 or 400 or 550 °C.", "cell": "1.45 nm², with 126 atoms in the slab and its layer, 1×1 k-points and a cutoff of 540 eV", "not_searched": ["The clean face's reaction MoCl₅ → MoCl₄* + Cl* wasn't searched here."], "whole_molecule": {"held_by": "bonding of its Mo to an inhibitor's O", "shortest_distances_Å": {"its Mo to an inhibitor's O": 2.13}, "height_of_its_Mo_above_the_undisturbed_layer's_highest_heavy_atom_Å": 0.5, "bader_charge_of_the_bound_molecule_e": -0.12, "binding_energy_eV": {"r²SCAN+rVV10": -1.18, "rev-vdW-DF2": -0.99, "optB88-vdW": -1.22, "HSE06-D3(BJ)": -1.16, "spread": "0.23 eV (19%)"}, "vibrations": "estimated", "desorption": {"log10_prefactor_per_second_at_400_C": 17.6, "log10_rate_constant_per_second": {"r²SCAN+rVV10": [6.7, 9.2, 10.7], "rev-vdW-DF2": [8.5, 10.6, 11.8], "optB88-vdW": [6.4, 8.9, 10.5], "HSE06-D3(BJ)": [6.9, 9.3, 10.8], "spread": [2.1, 1.7, 1.3]}}}, "other_reactions": [{"equation": "O–H* + MoCl₅ → O–MoCl₄* + HCl", "r²SCAN+rVV10": {"reaction_energy_with_the_by_product_in_the_gas_eV": 0.45}}]}}, "precursor_on_a_layer_with_one_molecule_missing": {"TaN(100)": {"note": "These take the layer as given, though r²SCAN+rVV10 doesn't show it to stay at 550 °C.", "cell": "1.54 nm², with 145 atoms in the slab and its layer, 3×3 k-points and a cutoff of 540 eV", "whole_molecule": {"held_by": "bonding of its Cl to the face's Ta", "shortest_distances_Å": {"its Cl to the face's Ta": 2.48}, "height_of_its_Mo_above_the_undisturbed_layer's_highest_heavy_atom_Å": 0.1, "bader_charge_of_the_bound_molecule_e": -1.45, "binding_energy_eV": {"r²SCAN+rVV10": -5.13, "rev-vdW-DF2": -4.17, "optB88-vdW": -4.54, "spread": "0.96 eV (19%)"}, "vibrations": "estimated", "desorption": {"log10_prefactor_per_second_at_400_C": 19.6, "log10_rate_constant_per_second": {"r²SCAN+rVV10": [-28.4, -17.7, -10.9], "rev-vdW-DF2": [-19.2, -10.5, -5.0], "optB88-vdW": [-22.7, -13.3, -7.3], "spread": [9.2, 7.2, 5.9]}}}, "reactions": "The products of scission of its Mo–Cl bond didn't keep their bonds as DFT relaxed them. The products of an attack at the O that anchors the inhibitor, with a ligand going to the face's Ta didn't keep their bonds as DFT relaxed them."}, "SiO₂": {"note": "These take the layer as given, though r²SCAN+rVV10 doesn't show it to stay at 250 or 400 or 550 °C.", "cell": "1.45 nm², with 121 atoms in the slab and its layer, 1×1 k-points and a cutoff of 540 eV", "not_searched": ["The clean face's reaction MoCl₅ → MoCl₄* + Cl* wasn't searched here."], "whole_molecule": {"held_by": "bonding of its Mo to an inhibitor's O", "shortest_distances_Å": {"its Mo to an inhibitor's O": 2.14}, "height_of_its_Mo_above_the_undisturbed_layer's_highest_heavy_atom_Å": 0.5, "bader_charge_of_the_bound_molecule_e": -0.11, "binding_energy_eV": {"r²SCAN+rVV10": -1.14, "rev-vdW-DF2": -0.94, "optB88-vdW": -1.15, "HSE06-D3(BJ)": -1.1, "spread": "0.21 eV (18%)"}, "vibrations": "estimated", "desorption": {"log10_prefactor_per_second_at_400_C": 17.7, "log10_rate_constant_per_second": {"r²SCAN+rVV10": [6.8, 9.3, 10.8], "rev-vdW-DF2": [8.7, 10.8, 12.0], "optB88-vdW": [6.8, 9.2, 10.8], "HSE06-D3(BJ)": [7.2, 9.6, 11.1], "spread": [1.9, 1.6, 1.2]}}}, "fastest_reaction_by_r²SCAN+rVV10_at_400_C": {"equation": "O–H* + MoCl₅ → O–MoCl₄* + HCl", "sort": "exchange of its Cl with the face's O–H", "lengths_at_its_top_Å": {"O–H, parting": 1.38, "H–Cl, forming": 1.45, "Mo–O, forming": 2.04}, "reaction_energy_with_the_by_product_in_the_gas_eV": {"r²SCAN+rVV10": -0.22, "rev-vdW-DF2": -0.12, "optB88-vdW": -0.33, "HSE06-D3(BJ)": -0.41, "spread": "0.29 eV (132%)"}, "desorption_barrier_of_the_by_product_eV": {"r²SCAN+rVV10": 0.2, "rev-vdW-DF2": 0.21, "optB88-vdW": 0.27, "HSE06-D3(BJ)": 0.22, "spread": "0.07 eV (35%)"}, "vibrations": "calculated and from the clean face and estimated", "log10_prefactor_per_second_at_400_C": 13.2}, "other_reactions": [{"equation": "[C₂H₃O₂]* + MoCl₅ → Cl* + [C₂H₃O₂]MoCl₄, where the inhibitor's group is in square brackets", "doubts": ["Some of these results are doubtful; see the notes after them."], "r²SCAN+rVV10": {"reaction_energy_with_the_by_product_in_the_gas_eV": -0.09}, "notes_on_the_results": {"doubts": ["Its saddle wasn't followed down to the reactants and the products.", "Its saddle is so flat that the precursor's and the reacting atoms' vibrations show no unstable mode, so it may be only a shoulder."]}}]}}, "comparison": {"about": "These are calculated steps on ideal slabs, and no forecast of whether or where a film grows, even where the methods agree. A rule that we built on such steps called 22 of 50 published cases of selective deposition rightly (44%), where always saying “no selectivity” gets 25. What follows comes from the same states as the rates above. The precursor's uptake is how often an empty site gains it for at least a second. Where the bound molecule stays that long, every collision is assumed to count, less any that a calculated saddle before that state turns back. Otherwise it's the collisions times the chance of its likeliest reaction that leaves its central atom there. It has a range where a product can fall back or carry that atom off, or where the whole molecule, if it ignored its neighbours, would fill most sites but leaves within a second, as the further step that uses that state up takes a second or no time. Where r²SCAN+rVV10 has a by-product leave within that second, its calculated exit is the further step, and gives no range. By our own criterion the inhibitor stays where a lone molecule takes the layer's form within 100 s at 100 Pa, and then can't return to the gas within a second. A form that loses an H to a metal, or an acidic one to a bare metallic nitride's N or a metal's adsorbed O (whose hop to the metal is assumed), stays instead unless it's over 0.2 eV uphill in free energy, with that H adsorbed or gone as H₂ at 0.1 Pa, and always where we lack the H's energy. The layer is then taken to be complete, unless heat removes one of its molecules, or takes one over the top of a scission on a metal (other than a β hydrogen's), within a second, which may only thin it, and the precursor then has no rate. Nor has it where a form that wouldn't last crosses such a top, or loses one of two fragments other than H, sooner than it returns to the gas. Otherwise, where no form stays the surface is taken to be clean, though a few molecules may still break there, and where only another form does, whose layer wasn't calculated, the precursor has no rate. A layer is full by our own cut-off on what a further molecule gains, and a missing molecule's site is as it was before the inhibitor came. Further bonds, cross-links and reactions of a molecule's leftover ligands are left out, and only a few sorts of loss were searched. A form that has given off a by-product is assumed not to return, though on a hydroxylated oxide it might, by taking a neighbouring OH's proton.", "the_inhibitor's_fate": {"TaN(100)": {"note": "These leave out a possible way of decomposing, which wasn't searched.", "r²SCAN+rVV10": ["stays", "stays", "may decompose"], "rev-vdW-DF2": ["stays", "stays", "may decompose"], "optB88-vdW": ["stays", "stays", "thins or decomposes"]}, "SiO₂": {"r²SCAN+rVV10": ["is thinned by heat", "is thinned by heat", "is thinned by heat"], "rev-vdW-DF2": ["is thinned by heat", "is thinned by heat", "is thinned by heat"], "optB88-vdW": ["is thinned by heat", "is thinned by heat", "is thinned by heat"], "HSE06-D3(BJ)": ["is thinned by heat", "is thinned by heat", "is thinned by heat"], "ωB97M-V": ["is thinned by heat", "is thinned by heat", "is thinned by heat"]}}, "log10_of_the_precursor's_uptake_on_TaN(100)_over_that_on_SiO₂": {"without the inhibitor": {"r²SCAN+rVV10": [1.0, 1.8, 2.2], "rev-vdW-DF2": [2.0, 2.5, 2.8], "optB88-vdW": [0.0, 0.4, 1.0], "spread": [2.0, 2.1, 1.8]}}, "at_400_C": {"the inhibitor": "By r²SCAN+rVV10, on TaN(100) the inhibitor stays, and on SiO₂ it is thinned by heat. On TaN(100) heat breaks up a better-held molecule of the layer in very roughly 10^3 s (C₂H₃O₂* → C₂H₃O* + O*, +1.8 eV), though its fragments lie so high, where its path ended, that they would nearly always rejoin. What that leaves can differ from the calculated gap. On TaN(100) the layer may decompose far sooner than calculated, by a scission that wasn't searched. On SiO₂ heat removes a better-held molecule of the layer in about 10^-6 s (C₂H₃O₂* + H* → AcOH, +1.6 eV), but that uses up the acidic H, and so only thins it. What that leaves can differ from the calculated gap.", "without the inhibitor": "By r²SCAN+rVV10, on TaN(100) the precursor binds by 8.3 eV and stays, and is assumed to be taken up at every collision, which is an upper limit, as any barrier on its way in is left out. On TaN(100) the face has to rearrange to reach its bound state. On SiO₂ the precursor is taken up by reacting (O–H* + MoCl₅ → O–MoCl₄* + HCl), at about 10^2 s⁻¹. On SiO₂ that reaction may have an easier way than the one that is given, so the rate may be too low. Its calculated uptake is at least tenfold faster on TaN(100) by r²SCAN+rVV10 and rev-vdW-DF2, but within tenfold on the two by optB88-vdW. It's over 1 s⁻¹ on both by all 3 methods."}}}